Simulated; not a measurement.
{"material": "amorphous SiO₂/largely crystalline HfO₂ with an oxide layer of 75% Mo and 25% V", "family": "dipole layers between amorphous silica and largely crystalline hafnia", "design": {"dopant": "V", "codopant": "Mo", "share": 75}, "added_cations_1e14_per_cm2": {"Mo": 5.44, "V": 1.81}, "method": "Learned potentials made this structure. NEP89 quenched the two films, and PET-MAD relaxed them, and then, with every mass set to 25 u, melted the middle of the stack at 5000 K, held it at 3200 K for 4.5 ps, cooled it to 1400 K in 9 ps and then to 100 K, and relaxed it. r²SCAN at 500 eV (PAW, Γ point, dipole correction) then relaxed it for up to 12 steps, towards 0.12 eV/Å. Atoms tagged 0 stayed where the potentials put them, and those tagged 2 moved as one body. The undoped stacks' and crystalline oxides' values were calculated beforehand in the DFT code, with the same PAW files. A threshold shift is the vacuum step of a blank, which is the same stack with a layer of HfO₂, less this stack's.", "check_against_measurements": "This method missed its check: for six elements, differences between mean shifts were 0.32 V off, where 0.25 was allowed and predicting no change gives 0.44. That supports a large change's direction, and not its size. The other quantities are unchecked. No measured shift was compared for Mo. No measured shift was compared for V.", "limits": "There is no silicon channel, gate metal or fixed charge, and the layer was put at the interface by hand. The potentials have no explicit long-range electrostatics. PET-MAD's energies favour large dipoles more than r²SCAN's do, so it probably exaggerates differences between layers. The slab's free faces can set its gap. The melt's height is fixed by an assumed volume for each oxide, which the added thickness mostly repeats.", "note": "This is one small glass. Its step scatters from glass to glass by 0.6 to 1.2 V, depending on the layer, so only the mean of many is a prediction. A state's shares are as the DFT code divides it among the atoms, and another division would give other shares.", "zero_of_the_shifts": "The blank only adds HfO₂ to HfO₂, which should shift nothing, yet its vacuum step lies 0.26 ± 0.05 V from that of the stack with no layer, for an unknown cause. So the zero of these shifts is unsure by about that much, and those from the blank were mostly more negative than the measured ones. This layer's mean shift is negative from the blank and positive from the stack with no layer, so the calculation doesn't show which way it moves a threshold.", "threshold_shift_of_all_cells_V": {"mean": -0.216, "standard_error": 0.086, "cells": 121, "mean_from_the_stack_with_no_layer": 0.033}, "r2SCAN": {"vacuum_step_hafnia_less_silica_eV": -1.447, "slab_gap_eV": 2.492, "highest_filled_state_shares": {"Si": 0.0, "O": 0.94, "Hf": 0.05, "Mo": 0.01, "V": 0.01}, "lowest_empty_state_shares": {"Si": 0.01, "O": 0.36, "Hf": 0.02, "Mo": 0.54, "V": 0.06}, "threshold_shift_V": 0.029, "largest_force_left_eV_per_angstrom": 0.104, "dopants": {"Mo": {"effective_coordination_number": 3.94, "oxygen_bond_angstrom": 1.788, "share_of_its_oxygens_on_Si": 0.24, "share_of_its_oxygens_on_Hf": 0.4}, "V": {"effective_coordination_number": 3.79, "oxygen_bond_angstrom": 1.696, "share_of_its_oxygens_on_Si": 0.12, "share_of_its_oxygens_on_Hf": 0.62}}, "Si_O_Si_bridges": 44, "oxygens_on_one_Si": 8, "O_O_bonds": 0}, "structure_from_the_learned_potentials": {"cell_angstrom": [10.5, 10.5, 31.0], "elements": "Si O O Si Si Si Si O O Si Si O Si O O O O O O Si O O Si O O O O Si O Si O Si O O O O O O Si O O O Si O Si O Si Si O Si O Si Si O O Si O O O O O O O Si O Si O O O O O O O O O Hf Hf Hf O O O Hf O Hf O Hf O Hf Hf Hf O O O Hf O O Hf Hf O O Hf Hf O O O Hf O O Hf O O Hf O O O O O Hf Hf O O Hf O O Hf O O Hf Hf O O O O O O O O O O O Hf O O O Mo O O O Mo O O O Mo O O Mo O V O O O O Mo O O O O O O O V Mo O O O", "tags": "0001100000110101011101100110010111110111010011111000110111100100101010101212122222122221221121121121212111221112112121221122122221112112112111221111111111111111111111111111111", "positions_angstrom": [[0.76, 0.581, 6.147], [4.452, 4.374, 8.313], [8.65, 3.185, 7.036], [9.555, 0.522, 15.001], [10.164, 4.883, 10.673], [4.683, 7.5, 6.846], [5.706, 1.906, 6.24], [0.191, 9.733, 6.854], [2.17, 0.05, 5.495], [8.631, 1.666, 6.447], [6.252, 6.154, 10.7], [4.735, 6.571, 10.378], [9.533, 9.768, 7.996], [5.778, 2.489, 15.473], [4.379, 6.017, 6.234], [0.751, 3.843, 11.271], [1.183, 1.844, 7.072], [1.744, 0.173, 10.804], [6.497, 4.54, 10.787], [8.334, 1.118, 12.294], [5.341, 3.475, 5.975], [5.592, 10.164, 9.723], [5.644, 10.166, 11.361], [3.704, 10.429, 7.75], [3.813, 7.754, 8.202], [7.023, 4.102, 13.42], [8.906, 4.977, 11.682], [9.352, 4.511, 7.64], [2.787, 3.875, 6.336], [2.209, 3.672, 11.958], [4.206, 8.718, 5.856], [7.601, 4.064, 11.888], [10.204, 9.862, 9.44], [0.97, 7.416, 15.34], [8.088, 2.563, 11.65], [7.92, 8.359, 13.627], [7.197, 1.58, 5.697], [6.618, 6.5, 12.274], [3.195, 4.37, 9.359], [5.777, 7.133, 19.532], [8.646, 0.603, 7.69], [3.404, 4.148, 10.94], [1.56, 3.396, 7.284], [2.054, 3.38, 8.829], [3.418, 7.092, 9.596], [2.527, 2.124, 12.213], [1.25, 7.431, 11.479], [3.055, 1.011, 11.191], [2.472, 7.984, 10.535], [7.62, 7.162, 7.995], [9.89, 1.242, 5.454], [4.726, 0.668, 8.78], [6.45, 7.868, 13.123], [4.259, 0.243, 11.954], [8.622, 8.436, 7.992], [0.247, 10.105, 10.927], [7.186, 6.825, 9.545], [3.794, 1.517, 9.818], [10.252, 2.251, 18.303], [9.582, 4.357, 9.236], [0.354, 4.46, 7.005], [0.296, 8.711, 11.754], [4.675, 0.869, 5.52], [4.265, 4.461, 6.689], [9.714, 0.566, 11.69], [3.661, 10.243, 6.124], [2.524, 5.823, 9.177], [8.454, 5.859, 7.411], [0.349, 6.35, 10.671], [5.608, 1.663, 7.857], [7.008, 0.331, 11.855], [6.298, 7.531, 7.108], [3.081, 6.593, 20.038], [6.426, 1.585, 25.544], [9.378, 7.265, 18.581], [4.988, 1.584, 24.018], [10.309, 3.249, 16.645], [10.243, 5.079, 24.014], [6.1, 10.332, 23.731], [8.871, 5.078, 25.482], [3.574, 6.839, 23.539], [10.238, 1.583, 24.015], [1.8, 5.094, 22.243], [4.985, 8.585, 24.024], [3.572, 10.337, 23.536], [7.573, 10.332, 25.116], [8.832, 3.323, 23.531], [1.674, 6.986, 21.683], [7.576, 6.831, 25.116], [7.576, 3.328, 25.114], [10.224, 9.655, 14.387], [10.034, 4.939, 17.803], [3.615, 8.589, 25.496], [9.29, 5.229, 19.653], [8.049, 3.631, 20.265], [8.826, 6.833, 23.532], [1.26, 10.385, 21.186], [6.27, 10.314, 21.453], [1.174, 8.584, 25.543], [8.415, 3.417, 16.0], [2.323, 6.833, 25.121], [6.474, 3.139, 21.39], [6.109, 3.332, 23.723], [7.78, 1.416, 18.448], [6.585, 7.586, 16.9], [1.574, 3.293, 21.559], [0.86, 3.331, 23.723], [6.432, 5.079, 25.544], [9.333, 1.914, 20.056], [0.215, 6.498, 20.507], [2.681, 1.582, 21.156], [2.325, 3.331, 25.117], [3.333, 6.094, 15.252], [7.646, 1.303, 21.177], [0.852, 6.833, 23.73], [0.159, 8.603, 21.907], [0.85, 10.334, 23.73], [6.425, 6.974, 21.477], [2.321, 10.334, 25.12], [8.867, 8.583, 25.486], [5.222, 8.569, 21.954], [3.025, 8.673, 19.142], [3.616, 1.584, 25.492], [3.581, 3.33, 23.535], [0.308, 6.776, 17.27], [6.101, 6.834, 23.732], [1.179, 5.081, 25.543], [10.237, 8.584, 24.016], [4.992, 5.081, 24.019], [9.068, 7.212, 15.954], [4.966, 10.476, 19.783], [7.643, 8.819, 21.354], [8.822, 10.334, 23.529], [5.242, 2.783, 19.83], [0.18, 1.619, 21.834], [6.427, 8.582, 25.546], [10.074, 10.322, 20.064], [2.306, 10.488, 19.382], [1.174, 1.587, 25.545], [5.268, 1.548, 22.002], [9.286, 8.357, 20.261], [1.98, 5.545, 17.841], [3.62, 5.082, 25.488], [8.866, 1.578, 25.489], [3.924, 1.529, 19.656], [5.717, 8.699, 11.967], [1.416, 8.11, 18.295], [2.743, 3.78, 19.878], [4.951, 8.931, 15.987], [9.987, 6.55, 13.445], [3.705, 9.798, 15.289], [1.968, 6.93, 12.842], [9.567, 7.876, 14.424], [0.831, 4.798, 15.547], [7.476, 5.343, 18.375], [6.116, 6.292, 17.949], [6.152, 5.18, 16.017], [7.584, 0.004, 17.632], [4.14, 8.183, 17.419], [10.48, 3.737, 20.494], [8.737, 10.453, 16.308], [0.069, 1.682, 15.399], [6.828, 3.78, 15.231], [4.599, 5.146, 18.126], [8.465, 1.098, 13.91], [7.864, 9.358, 18.769], [2.274, 4.419, 13.366], [5.987, 10.238, 16.69], [2.563, 8.755, 21.156], [8.194, 6.473, 20.811], [3.102, 5.205, 18.989], [1.863, 5.906, 14.474], [5.544, 7.943, 14.479], [5.745, 5.055, 21.85], [3.536, 1.8, 18.052]]}, "structure_after_r2SCAN": {"cell_angstrom": [10.5, 10.5, 31.0], "elements": "Si O O Si Si Si Si O O Si Si O Si O O O O O O Si O O Si O O O O Si O Si O Si O O O O O O Si O O O Si O Si O Si Si O Si O Si Si O O Si O O O O O O O Si O Si O O O O O O O O O Hf Hf Hf O O O Hf O Hf O Hf O Hf Hf Hf O O O Hf O O Hf Hf O O Hf Hf O O O Hf O O Hf O O Hf O O O O O Hf Hf O O Hf O O Hf O O Hf Hf O O O O O O O O O O O Hf O O O Mo O O O Mo O O O Mo O O Mo O V O O O O Mo O O O O O O O V Mo O O O", "tags": "0001100000110101011101100110010111110111010011111000110111100100101010101212122222122221221121121121212111221112112121221122122221112112112111221111111111111111111111111111111", "positions_angstrom": [[0.76, 0.581, 6.147], [4.452, 4.374, 8.313], [8.65, 3.185, 7.036], [9.573, 0.6, 14.91], [10.159, 4.872, 10.673], [4.683, 7.5, 6.846], [5.706, 1.906, 6.24], [0.191, 9.733, 6.854], [2.17, 0.05, 5.495], [8.631, 1.666, 6.447], [6.236, 6.152, 10.679], [4.714, 6.549, 10.368], [9.533, 9.768, 7.996], [5.766, 2.364, 15.361], [4.379, 6.017, 6.234], [0.741, 3.829, 11.279], [1.183, 1.844, 7.072], [1.78, 0.16, 10.825], [6.488, 4.54, 10.725], [8.355, 1.149, 12.204], [5.341, 3.475, 5.975], [5.614, 10.172, 9.693], [5.672, 10.172, 11.324], [3.704, 10.429, 7.75], [3.813, 7.754, 8.202], [6.993, 4.019, 13.336], [8.895, 4.967, 11.677], [9.352, 4.511, 7.64], [2.787, 3.875, 6.336], [2.204, 3.677, 11.96], [4.206, 8.718, 5.856], [7.59, 4.041, 11.811], [10.25, 9.855, 9.416], [0.923, 7.462, 15.278], [8.092, 2.559, 11.493], [7.859, 8.416, 13.569], [7.197, 1.58, 5.697], [6.602, 6.482, 12.255], [3.191, 4.375, 9.354], [5.613, 7.146, 19.359], [8.646, 0.603, 7.69], [3.388, 4.167, 10.939], [1.56, 3.396, 7.284], [2.054, 3.38, 8.829], [3.407, 7.083, 9.583], [2.549, 2.134, 12.217], [1.24, 7.434, 11.461], [3.084, 1.014, 11.203], [2.46, 7.98, 10.515], [7.62, 7.162, 7.995], [9.89, 1.242, 5.454], [4.726, 0.668, 8.78], [6.407, 7.873, 13.058], [4.303, 0.257, 11.952], [8.622, 8.436, 7.992], [0.278, 10.109, 10.903], [7.178, 6.836, 9.54], [3.804, 1.52, 9.822], [10.086, 2.28, 18.24], [9.582, 4.357, 9.236], [0.354, 4.46, 7.005], [0.282, 8.714, 11.73], [4.675, 0.869, 5.52], [4.265, 4.461, 6.689], [9.734, 0.583, 11.624], [3.661, 10.243, 6.124], [2.51, 5.822, 9.156], [8.454, 5.859, 7.411], [0.347, 6.338, 10.669], [5.608, 1.663, 7.857], [7.03, 0.326, 11.84], [6.298, 7.531, 7.108], [2.935, 6.646, 19.974], [6.133, 1.658, 25.408], [9.242, 7.273, 18.473], [4.695, 1.656, 23.883], [10.257, 3.275, 16.598], [9.95, 5.152, 23.878], [5.807, 10.405, 23.596], [8.578, 5.15, 25.347], [3.281, 6.912, 23.403], [9.945, 1.656, 23.88], [1.58, 5.158, 22.154], [4.693, 8.658, 23.888], [3.279, 10.41, 23.4], [7.28, 10.405, 24.98], [8.54, 3.396, 23.395], [1.458, 7.047, 21.589], [7.283, 6.904, 24.981], [7.284, 3.401, 24.978], [10.215, 9.715, 14.301], [9.87, 4.966, 17.697], [3.322, 8.662, 25.36], [9.111, 5.278, 19.541], [7.862, 3.69, 20.176], [8.533, 6.906, 23.396], [1.029, 10.437, 21.044], [6.018, 10.388, 21.342], [0.881, 8.657, 25.408], [8.362, 3.366, 15.926], [2.03, 6.906, 24.985], [6.263, 3.206, 21.26], [5.816, 3.404, 23.587], [7.593, 1.424, 18.354], [6.375, 7.559, 16.732], [1.364, 3.352, 21.488], [0.567, 3.404, 23.588], [6.139, 5.152, 25.408], [9.123, 1.966, 19.966], [0.007, 6.532, 20.434], [2.443, 1.615, 21.051], [2.032, 3.404, 24.982], [3.293, 6.139, 15.266], [7.406, 1.373, 21.086], [0.56, 6.906, 23.594], [-0.089, 8.668, 21.781], [0.558, 10.407, 23.594], [6.204, 7.043, 21.325], [2.028, 10.407, 24.984], [8.574, 8.656, 25.351], [4.988, 8.631, 21.817], [2.873, 8.754, 19.058], [3.323, 1.657, 25.357], [3.288, 3.403, 23.399], [0.182, 6.799, 17.178], [5.808, 6.907, 23.597], [0.887, 5.154, 25.408], [9.944, 8.657, 23.88], [4.699, 5.154, 23.884], [8.99, 7.332, 15.876], [4.732, 10.543, 19.674], [7.386, 8.901, 21.14], [8.53, 10.407, 23.394], [5.117, 2.826, 19.646], [-0.06, 1.674, 21.724], [6.134, 8.655, 25.411], [9.843, 10.382, 19.946], [2.077, 10.523, 19.268], [0.881, 1.66, 25.409], [4.991, 1.636, 21.851], [9.068, 8.402, 20.124], [1.785, 5.515, 17.864], [3.327, 5.155, 25.353], [8.573, 1.651, 25.353], [3.722, 1.642, 19.601], [5.74, 8.677, 11.846], [1.296, 8.108, 18.205], [2.664, 3.821, 19.896], [4.833, 8.98, 15.851], [9.942, 6.608, 13.386], [3.654, 9.894, 15.099], [1.955, 6.953, 12.829], [9.518, 7.951, 14.338], [0.777, 4.855, 15.518], [7.325, 5.351, 18.255], [5.954, 6.261, 17.795], [6.046, 5.064, 15.931], [7.495, 0.043, 17.466], [3.965, 8.336, 17.291], [10.305, 3.795, 20.392], [8.701, 10.57, 16.195], [0.104, 1.734, 15.335], [6.776, 3.688, 15.143], [4.406, 5.176, 18.002], [8.509, 1.206, 13.814], [7.768, 9.342, 18.542], [2.257, 4.447, 13.361], [5.927, 10.255, 16.526], [2.335, 8.82, 21.064], [7.978, 6.542, 20.668], [2.966, 5.241, 18.96], [1.836, 5.944, 14.461], [5.436, 7.967, 14.356], [5.513, 5.125, 21.71], [3.235, 1.915, 18.026]]}, "run_times": ["melt and quench of 2 cells with the learned potential PET-MAD, 64 runs (175 atoms): 3,344 to 6,126 s each on 4 vCPUs (AMD EPYC, Intel Xeon).", "r²SCAN relaxation, 128 runs (175 atoms): 108 to 1,922 s each on 16 vCPUs (AMD EPYC, Intel Xeon).", "HSE06 single point, 3 runs (175 atoms): 608 to 1,364 s each on 16 vCPUs (AMD EPYC, Intel Xeon)."]}